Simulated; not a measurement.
{"formula": "YAgZn2", "space_group": "Fm-3m", "property": "orbital make-up of the electronic states", "method": {"name": "r²SCAN, with Löwdin's projections of the states", "program": "our DFT code", "known_error": "In our tests on 61 crystals, our DFT code and VASP agreed within 0.05 eV on a centre and 1 point on a share nine times in ten, but another choice of orbitals often changes a share by 10 to 60% of itself, and typically moves a centre by 0.1 eV, or by 0.3 for an early metal's d and 0.7 for a metal's p."}, "notes": ["Our DFT code projects the states on free atoms' orbitals, made orthogonal by Löwdin's method, and our own script averages over energy, so counts and shares are approximate.", "A shell's centre is the mean energy of the middle 80% of its filled states, over all its element's atoms, and its marks are the means around their 10% and 90% points. Its count includes its share of the bonds, so a formally empty shell has one too.", "In our tests against measurement (in arXiv:1505.05245 and arXiv:2007.11150), r²SCAN put the d states of Zn and Cd 1.6 to 3.2 eV too high.", "Energies are from the Fermi level, and states are counted down to −12 eV, or −17 for Y 4d and Zn 3d. A shell may have gaps between its marks, so its centre is a mean and needn't be a level. Weight in a distant band can pull a mark far out, and the centre too.", "Densities of states are of both spins, and are converged to about 5%, except beside narrow peaks and in dips. Those at the Fermi level are averaged over about 0.1 eV, so beside a steep edge they take in its tail.", "The rest of the states lies in shells that aren't named, such as most elements' outer s, or in no orbital, as between the atoms. Most metals' empty p shells aren't projected on, so their neighbours' counts and shares take in part of that weight.", "The d shell of Y is wide enough to take in part of the neighbours' states, so its weight in the filled states and at the Fermi level can be too high."], "structure": {"cell": {"a": 6.639}, "sites": [["Y", "4a", 0, 0, 0], ["Ag", "4b", 0.5, 0.5, 0.5], ["Zn", "8c", 0.25, 0.25, 0.25]], "relaxed_in": "r²SCAN", "starting_structure": "a calculated one from the Alexandria database"}, "values": {"filled_shells": {"Y 4d": {"electrons_per_atom": 3.1, "centre_eV": -2.05, "lower_mark_eV": -5.9, "upper_mark_eV": -0.3}, "Ag 4d": {"electrons_per_atom": 9.8, "centre_eV": -4.94, "lower_mark_eV": -5.7, "upper_mark_eV": -4.1}, "Zn 3d": {"electrons_per_atom": 9.9, "centre_eV": -7.48, "lower_mark_eV": -7.6, "upper_mark_eV": -7.2}}, "states_at_the_fermi_level_per_eV_per_atom": 0.35, "mean_states_per_eV_per_atom_in_ranges_from_the_fermi_level": {"−1.5 to 0 eV": 0.46, "−0.3 to 0 eV": 0.36, "0 to 0.3 eV": 0.32, "0 to 1.5 eV": 0.3}, "shares_at_the_fermi_level_percent": {"Y 4d": 61, "Ag 4d": 6, "Zn 3d": 1, "the rest": 33}, "states_at_the_fermi_level_per_eV_per_atom_of_its_element": {"Y 4d": 0.84, "Ag 4d": 0.079, "Zn 3d": 0.007}}, "ground_state": {"method": "r²SCAN", "program": "our DFT code", "energy_above_hull_meV_per_atom": 80, "magnetic_order": "none"}, "notes_on_the_results": {"notes": ["Within 1.5 eV of the Fermi level the density of states, per eV and atom and averaged over about 0.1 eV, is highest (0.90) at −0.70 eV. It stays above half of that from −0.93 to −0.43 eV. Within 1.5 eV of the Fermi level it is lowest (0.22) at +1.45 eV."]}, "run_times": {"this_property": ["Our DFT code, r²SCAN single point with density of states (4 atoms, 9×9×9 k-mesh, 17×17×17 k-mesh for the density of states): 15 s on 4 vCPUs (Intel Xeon)."]}}